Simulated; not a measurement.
{"formula": "Na2Bi5AuO11", "space_group": "P4/mbm", "property": "phonon spectrum", "method": {"name": "harmonic phonons by finite displacements in r²SCAN", "program": "Our DFT code for the forces and phonopy 4.13 for the interpolation, with our own scripts for the force constants and sums", "known_error": "In our tests of r²SCAN, 11 of 136 crystals with a measured structure had an imaginary mode, and in 7 crystals whose lowest mode was at 20i to 73i cm⁻¹, VASP's lay within 9 cm⁻¹ of it."}, "notes": ["The force constants are from frozen waves at 6 distinct wavevectors, on a superlattice that is at least 7 Å across.", "The LO–TO splitting is from Born charges and ε∞ found by perturbation theory in our DFT code with r²SCAN.", "The optical frequencies at Γ are without the shift of the longitudinal modes.", "The zone's boundary is listed only where a wave doubles the cell.", "The dispersion's lines are in the reciprocal axes of the conventional cell, and run from Γ up to the wave that doubles the primitive cell. A point with * is interpolated, which is least sure for the lowest branches, and can make a real mode imaginary. At ζ = 0 the longitudinal modes have their shift for that direction. On a superlattice under 10 Å across, a low mode with * can be off by half or more, as one was in our test of HfVGe. Only the lowest and the highest modes are listed, and … stands for the rest.", "A negative frequency is an imaginary one.", "The vibrations are calculated without spin–orbit coupling, which can shift them with such heavy atoms.", "The remaining notes are on the crystal's structure and ground state.", "In our tests on compounds of Rh, Ir, Pd, Pt or Au with oxygen or a halogen, the gap in r²SCAN was typically 30 to 50% narrower than HSE06's, which may itself be too wide.", "With spin–orbit coupling a gap in r²SCAN is usually too narrow, so it needn't be nearer the real one than the gap without."], "caution": "Some of these results are doubtful; see the notes after them.", "structure": {"cell": {"a": 12.279, "c": 3.875}, "sites": [["Na", "4g", 0.206, 0.706, 0], ["Bi", "2d", 0, 0.5, 0], ["Bi", "8j", 0.0475, 0.2305, 0.5], ["Au", "2a", 0, 0, 0], ["O", "2c", 0, 0.5, 0.5], ["O", "4h", 0.2907, 0.7907, 0.5], ["O", "8i", 0.0025, 0.6706, 0], ["O", "8i", 0.1093, 0.1222, 0]], "relaxed_in": "r²SCAN", "starting_structure": "a measured one from the Crystallography Open Database"}, "values": {"has_imaginary_modes": true, "most_imaginary_frequency_cm-1": -271, "most_imaginary_at": "Z", "highest_frequency_cm-1": 977, "optical_frequencies_at_gamma_cm-1": [-157, -157, -134, -134, -128, -128, -126, -126, -125, -119, -81, -72, 49, 49, 52, 56, 62, 63, 68, 71, 71, 72, 72, 87, 87, 92, 92, 94, 94, 95, 97, 109, 109, 115, 115, 119, 126, 126, 134, 145, 151, 154, 154, 156, 156, 158, 159, 159, 165, 167, 167, 170, 178, 185, 185, 187, 191, 195, 205, 248, 248, 253, 259, 259, 259, 260, 261, 283, 283, 304, 317, 324, 332, 332, 333, 333, 333, 333, 336, 336, 337, 348, 353, 353, 353, 360, 377, 377, 418, 502, 507, 507, 507, 525, 525, 533, 537, 537, 549, 562, 563, 593, 596, 596, 620, 620, 626, 626, 662, 959, 959], "highest_longitudinal_frequency_at_gamma_cm-1": 977, "frequencies_at_zone_boundary_cm-1": {"Z": [-271, -271, -261, -261, -173, -134, -128, -91, -91, -78, -63, -63, 64, 66, 68, 68, 69, 71, 71, 71, 72, 72, 75, 78, 78, 91, 94, 98, 98, 101, 104, 104, 110, 115, 115, 119, 122, 123, 123, 132, 141, 145, 145, 145, 145, 151, 154, 156, 156, 161, 161, 175, 177, 178, 178, 184, 195, 198, 198, 202, 210, 210, 235, 244, 256, 276, 276, 285, 291, 296, 296, 304, 311, 321, 322, 336, 336, 338, 338, 339, 340, 340, 343, 344, 348, 368, 371, 371, 399, 399, 415, 446, 474, 476, 518, 518, 524, 524, 524, 525, 534, 534, 540, 540, 543, 546, 557, 562, 564, 565, 565, 570, 943, 943], "R": [-267, -267, -251, -251, -193, -193, -129, -129, -79, -79, 16, 16, 65, 65, 69, 69, 70, 70, 73, 73, 75, 75, 78, 78, 84, 84, 97, 97, 100, 100, 102, 102, 109, 109, 110, 110, 127, 127, 131, 131, 136, 136, 144, 144, 153, 153, 159, 159, 169, 169, 176, 176, 178, 178, 183, 183, 197, 197, 200, 200, 210, 210, 239, 239, 262, 262, 282, 282, 294, 294, 300, 300, 315, 315, 328, 328, 337, 337, 340, 340, 341, 341, 342, 342, 348, 348, 376, 376, 402, 402, 430, 430, 475, 475, 518, 518, 524, 524, 525, 525, 537, 537, 537, 537, 545, 545, 561, 561, 563, 563, 568, 568, 943, 943], "A": [-260, -260, -242, -242, -207, -207, -172, -172, -48, -48, 33, 33, 67, 67, 69, 69, 71, 71, 71, 71, 78, 78, 82, 82, 84, 84, 92, 92, 97, 97, 104, 104, 107, 107, 109, 109, 123, 123, 129, 129, 143, 143, 151, 151, 155, 155, 162, 162, 172, 172, 177, 177, 180, 180, 189, 189, 199, 199, 201, 201, 209, 209, 240, 240, 260, 260, 280, 280, 291, 291, 303, 303, 316, 316, 328, 328, 334, 334, 338, 338, 341, 341, 342, 342, 342, 342, 379, 379, 413, 413, 422, 422, 474, 474, 518, 518, 524, 524, 525, 525, 534, 534, 540, 540, 544, 544, 563, 563, 564, 564, 566, 566, 943, 943], "M": [-151, -151, -141, -141, -135, -135, -121, -121, -112, -112, -70, -70, 25, 25, 43, 43, 43, 43, 56, 56, 63, 63, 72, 72, 74, 74, 82, 82, 83, 83, 97, 97, 103, 103, 116, 116, 122, 122, 127, 127, 139, 139, 150, 150, 152, 152, 160, 160, 161, 161, 164, 164, 169, 169, 173, 173, 184, 184, 192, 192, 192, 192, 246, 246, 260, 260, 260, 260, 268, 268, 290, 290, 310, 310, 317, 317, 331, 331, 335, 335, 338, 338, 339, 339, 346, 346, 350, 350, 379, 379, 399, 399, 502, 502, 509, 509, 532, 532, 542, 542, 563, 563, 571, 571, 577, 577, 620, 620, 622, 622, 657, 657, 959, 959], "X": [-150, -150, -139, -139, -129, -129, -127, -127, -117, -117, -73, -73, 25, 25, 29, 29, 51, 51, 56, 56, 64, 64, 68, 68, 80, 80, 83, 83, 84, 84, 98, 98, 108, 108, 109, 109, 114, 114, 124, 124, 135, 135, 148, 148, 155, 155, 156, 156, 160, 160, 164, 164, 169, 169, 176, 176, 185, 185, 193, 193, 195, 195, 249, 249, 260, 260, 260, 260, 264, 264, 284, 284, 311, 311, 323, 323, 326, 326, 334, 334, 343, 343, 345, 345, 346, 346, 349, 349, 372, 372, 404, 404, 505, 505, 515, 515, 531, 531, 538, 538, 555, 555, 562, 562, 595, 595, 615, 615, 620, 620, 660, 660, 959, 959]}, "dispersion_cm-1": {"(ζ, 0, 0)": {"ζ = 0": [-157, -147, -134, -128, -128, -126, -126, -125, -121, -119, -81, -72, 0, 0, 0, 49, 49, 52, 57, 62, "…", 620, 626, 659, 662, 959, 959], "ζ = 1/4*": [-154, -148, -135, -134, -133, -127, -127, -123, -120, -117, -77, -72, 12, 15, 27, "…", 620, 624, 659, 662, 959, 959], "ζ = 1/2": [-150, -150, -139, -139, -129, -129, -127, -127, -117, -117, -73, -73, 25, 25, 29, 29, 51, 51, 56, 56, 64, 64, 68, 68, 80, 80, 83, 83, 84, 84, "…", 595, 595, 615, 615, 621, 621, 660, 660, 959, 959]}, "(ζ, ζ, 0)": {"ζ = 0": [-157, -147, -134, -128, -128, -126, -126, -125, -121, -119, -81, -72, 0, 0, 0, 49, 49, 52, 57, 62, "…", 620, 626, 659, 662, 959, 959], "ζ = 1/4*": [-153, -149, -137, -135, -132, -131, -131, -121, -116, -114, -74, -71, 16, 22, 35, "…", 621, 625, 658, 660, 959, 959], "ζ = 1/2": [-151, -151, -141, -141, -135, -135, -121, -121, -112, -112, -70, -70, 25, 25, 43, 43, 43, 43, 56, 56, 63, 63, 72, 72, 74, 74, 82, 82, 83, 83, "…", 577, 577, 620, 620, 622, 622, 657, 657, 959, 959]}, "(0, 0, ζ)": {"ζ = 0": [-157, -157, -134, -134, -128, -128, -126, -126, -119, -81, -72, 0, 0, 0, 49, 49, 52, 57, 62, 63, 68, 71, 71, "…", 620, 626, 626, 662, 959, 977], "ζ = 1/4*": [-201, -201, -180, -180, -52, -52, -45, -45, 39, 53, 53, 57, 59, 64, 65, 67, 72, 72, 73, 74, 74, 76, "…", 573, 594, 594, 605, 960, 964], "ζ = 1/2": [-271, -271, -261, -261, -173, -134, -127, -91, -91, -78, -63, -63, 64, 66, 68, 68, 69, 71, 71, 71, 72, 72, "…", 562, 564, 565, 565, 570, 943, 943]}}, "density_of_states": {"bin_width_cm-1": 50, "percent_of_modes": [2, 14, 12, 15, 4, 8, 12, 3, 2, 1, 9, 6, 2, 0, 0, 0, 0, 0, 0, 1], "percent_imaginary": 8.8}, "mean_frequency_cm-1": null, "zero_point_energy_meV_per_atom": null, "vibrational_entropy_J_per_K_mol_atoms": null, "isochoric_heat_capacity_J_per_K_mol_atoms": null}, "ground_state": {"method": "r²SCAN", "program": "our DFT code", "energy_above_hull_meV_per_atom": 67, "magnetic_order": "none"}, "notes_on_the_results": {"notes": ["There are imaginary modes at 6 of the 6 wavevectors that were calculated. The lowest calculated mode is 271i cm⁻¹ at Z. It has 100% of its kinetic energy on O. O moves furthest. So the crystal would distort at 0 K.", "The sums over the modes don't count as values, since they need every mode to be real. With every imaginary mode, which is 8.8% of all, taken as a real one of the same size, the sums over the zone give a mean frequency of 265 cm⁻¹, a zero-point energy of 49.4 meV per atom, and at 298 K an entropy of 27.9 and a heat capacity of 21.1 J/(K·mol of atoms). The lowest gap in the spectrum runs from 449 to 474 cm⁻¹.", "The remaining notes are on the crystal's structure and ground state.", "The ground state's band edges weren't searched for again with spin–orbit coupling, so its gap with that may be too wide."]}, "run_times": {"this_property": ["Our DFT code, r²SCAN single point (38 atoms, 48 k-points): 69 s on 4 vCPUs (Intel Xeon).", "Our DFT code, r²SCAN single point, 85 runs: from 20 s (38 atoms, 48 k-points) to 5.5 min (76 atoms, 24 k-points) on 16 vCPUs, summing to 3.4 h.", "Our DFT code, r²SCAN DFPT permittivity and Born charges with their ground state (38 atoms, 32 k-points, further k-points of its own for the field's response): 64 s on 16 vCPUs (Intel Xeon).", "phonopy, phonon spectrum and thermal properties from given force constants (38 atoms): 6 s on 4 vCPUs (AMD EPYC).", "phonopy, phonon density of states from given force constants (38 atoms): 3 s on 4 vCPUs (AMD EPYC).", "phonopy, phonon dispersion from given force constants (38 atoms): 2 s on 4 vCPUs (AMD EPYC).", "Together these used 55 vCPU-hours."]}}